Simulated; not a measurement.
{"subject": "Diffusion of one Ru adatom on Ta(110) with Sn in a quarter of its top layer", "series": ["Adatoms on Ta(110) with Sn in a quarter of its top layer, in which the adatom changes", "Ru adatoms on Ta(110), with a solute in a quarter of its top layer, in which the solute changes"], "substrate": "The cell has Sn₄Ta₆₀ and one adatom, in 11.41 × 11.41 Å at 109°, and is 22.5 Å high. It was cut from the bcc crystal (a = 3.294 Å in r²SCAN+rVV10), with close-packed rows along x, and its lowest 32 atoms are held. The added element's arrangement is a chosen model, p(2×2), and wasn't compared with others, such as mixed, clustered or misfitted ones. The clean slab was relaxed in each semilocal method, also from one random shake, which found nothing lower by over 0.02 eV. No other reconstruction was tried, whatever the real face does.", "method": {"r²SCAN+rVV10": "Plane-wave PAW in the DFT code, with a cutoff of 450 eV (the middle of a smooth one), 3 × 3 k-points centred on Γ, Gaussian smearing of 0.15 eV extrapolated to zero, and a dipole correction. Spin is collinear, with a free moment. Each site and saddle is converged to 0.03 eV/Å on DFT's own forces, and each saddle's DFT curvature along its path is negative or nearly zero, unless a doubt says otherwise. Forces had an SCF tolerance of 1e-6 eV an atom, which is looser than the default. Each energy had the default, and the program's search for lower electronic states.", "PBEsol": "Converged in the same way at its own lattice constant (-0.4%), with a cutoff of 420 eV. Its points began at r²SCAN+rVV10's, and it had no search of its own for other sites or paths.", "RPBE": "Converged in the same way at its own lattice constant (+1.4%), with a cutoff of 420 eV. Its points began at r²SCAN+rVV10's, and it had no search of its own for other sites or paths.", "search": "The learned potential PET-MAD-S v1.6.0, corrected to this case's 38 r²SCAN+rVV10 points, proposed the structures. From 13 unlike places it found 2 sites and traced 11 paths between sites, and 5 exchanges with one surface atom, of which DFT followed the lowest if it came within about 0.6 eV of the hops. Every energy here is DFT's, but which sites a saddle joins, and the stability of each point in other directions, rest on that corrected potential.", "left_out": "The energies have no zero-point or thermal part, and no spin–orbit coupling. The cell is neutral, and the surface has no defects but those named."}, "known_errors": ["No measurement on a strained, capped, alloyed or partly covered metal was compared. Against 87 measured barriers on flat faces, mostly of metals, r²SCAN+rVV10's median error is 26% (0.08 eV), more often too high than too low, which misses our mark of 20%. Between cases that share an adatom or a substrate and differ by over 0.1 eV, it has the right order in 169 of 186 pairs, with a mean error of 47% of the mean difference. The measurements have errors too, and those of different laboratories sometimes differ severalfold. On the 67 that all three have, the median errors are 25% in r²SCAN+rVV10, 26% in PBEsol and 19% in RPBE.", "Against 26 measured adsorption energies of metal atoms, nearly all on metals, r²SCAN+rVV10's median error is 26% (0.53 eV; always guessing the measured median gives 15%), and it binds too strongly in 21. That misses our mark of 10%.", "A harder search from other starts, begun on another potential, was made for 24 random cases of this sort. It changed none of 31 barriers by over 0.03 eV, and 2 more had a value in only one of the searches. Rearranged structures are only met by chance, and it met one over 0.1 eV below the usual search's lowest in 1 of those cases. In one its lowest site was 1.6 eV (20%) higher.", "In 15 random cases on flat metals, two more layers with a finer k-mesh and more vacuum changed barriers by a mean of 0.01 eV (2% of their mean size) and at most 0.03 eV, and adsorption energies by a mean of 0.04 eV (1% or less of their mean size) and at most 0.14 eV. In 1 case the larger cell gave no barrier. In one more the two cells' lowest sites were unlike structures, 2.8 eV apart.", "In 11 random cases on flat metals, a wider cell changed barriers by a mean of 0.01 eV (3% of their mean size) and at most 0.07 eV, and adsorption energies by a mean of 0.04 eV (1% of their mean size) and at most 0.11 eV. In one more the two cells' lowest sites were unlike structures, 1.1 eV apart."], "meanings": "An adsorption energy is from the clean slab and the free atom, and is negative where the atom binds. A barrier for hopping is the highest saddle on the lowest route that was found from the adatom's lowest site to a copy of it, less that site's energy. A structure counts as rearranged, and not as a site, if an atom of the slab has left its place, or if the adatom lies over 2 Å below where it would touch the slab from above (by covalent radii).", "doubts": ["Some of these results are doubtful; see the notes after them."], "energies_eV": {"barrier for hopping, in the easiest direction": {"r²SCAN+rVV10": 1.543, "PBEsol": 1.591, "RPBE": 1.388}, "adsorption energy": {"r²SCAN+rVV10": -6.198, "PBEsol": -7.158, "RPBE": -5.794}, "energy after an exchange, from the adatom's lowest site": {"r²SCAN+rVV10": -1.1}}, "not_found": ["The barrier for exchange with a surface atom isn't given in r²SCAN+rVV10, PBEsol and RPBE. Its saddle lies 0.94, 0.86 and 0.81 eV above the lowest site, but it begins at another site, and in r²SCAN+rVV10 the lowest way to there that was traced takes about 0.97 eV."], "agreement_between_methods": ["The barrier for hopping spans 0.203 eV among these 3 methods, or 13% of their mean size.", "The adsorption energy spans 1.364 eV among these 3 methods, or 21% of their mean size.", "They agree on the sign of each energy that more than one of them gives."], "rates_per_second": {"about": "At 25, 100, 250 and 400 °C, for crossing one copy of that saddle from the site that its barrier counts from, by transition-state theory with no tunnelling or recrossing. Every method takes r²SCAN+rVV10's prefactors, which treat the adatom alone, on a held slab, as a quantum harmonic oscillator. The prefactors haven't been checked against measurements, and an error of 0.1 eV in a barrier changes a rate 49-fold at 25 °C and 5.6-fold at 400 °C.", "hopping, in the easiest direction": {"prefactor": "2.4e12, 2.4e12, 2.4e12, 2.4e12 (from vibrations of 3.1, 3.7 and 6.7 THz at the site, and 4.9 and 6.5 THz across the saddle)", "r²SCAN+rVV10": "2.0e-14, 3.4e-9, 3.2e-3, 6.6e0", "PBEsol": "3.0e-15, 7.7e-10, 1.1e-3, 2.9e0", "RPBE": "8.1e-12, 4.2e-7, 1.0e-1, 9.6e1", "fastest_over_slowest": "2.7e3, 5.5e2, 90, 33"}}, "routes_in_r²SCAN+rVV10": {"barrier for hopping, in the easiest direction": "Routes of this height span the whole plane. On the corrected potential one of them has 3 moves, of 2.3, 0.1 and 3.3 Å, and advances by (-5.7, 0.0) Å. A move of under 0.3 Å is the surface's own rearrangement, such as a dimer's flip."}, "sites_and_saddles_in_r²SCAN+rVV10": {"lowest site": {"place": "0.3 Å from a threefold site", "nearest_neighbours_A": "2 Ta at 2.46, 1 Ta at 2.48", "height_over_the_clean_slab's_outermost_atom_A": 1.27, "most_displaced_atom_of_the_slab": "Sn, by 0.16 Å", "adatom's_Bader_charge_e": -0.89, "adatom's_Hirshfeld_moment_muB": 0.0, "change_in_the_work_function_eV": -0.12, "atoms_around_the_adatom_A": "Ru 0.00 0.00 0.00; Ta -1.30 -1.16 -1.74; Ta 0.66 1.61 -1.74; Ta 1.59 -1.13 -1.54; Sn -2.21 1.56 -1.22; Ta -0.39 0.27 -3.98; Sn 3.54 1.70 -1.26; Sn -0.42 -3.91 -1.26"}, "saddle of the hop": {"energy_over_the_lowest_site_eV": 1.543, "nearest_neighbours_A": "1 Ta at 2.28", "height_over_the_clean_slab's_outermost_atom_A": 1.26, "most_displaced_atom_of_the_slab": "Sn, by 0.81 Å", "adatom's_Bader_charge_e": -0.8, "adatom's_Hirshfeld_moment_muB": 0.0, "change_in_the_work_function_eV": -0.04, "adatom's_rough_share_of_the_motion_along_the_path": 0.91, "atoms_around_the_adatom_A": "Ru 0.00 0.00 0.00; Ta -1.42 0.24 -1.76; Sn 2.16 -0.18 -1.35; Ta -0.20 -2.35 -1.52; Ta 0.70 2.32 -1.62; Ta -2.20 2.93 -1.59; Ta 0.69 -1.19 -3.90"}, "saddle of the exchange, whose barrier isn't given": {"energy_over_the_lowest_site_eV": 0.942, "nearest_neighbours_A": "2 Ta at 2.44, 1 Ta at 2.46, 1 Sn at 2.61", "height_over_the_clean_slab's_outermost_atom_A": 0.64, "most_displaced_atom_of_the_slab": "Sn, by 1.61 Å, with its neighbours 1 Ru at 2.61, 1 Ta at 2.78, 2 Ta at 2.89 Å", "adatom's_Bader_charge_e": -1.07, "adatom's_Hirshfeld_moment_muB": 0.0, "change_in_the_work_function_eV": 0.15, "adatom's_rough_share_of_the_motion_along_the_path": 0.36, "atoms_around_the_adatom_A": "Ru 0.00 0.00 0.00; Ta -1.86 1.12 -1.11; Ta 1.67 -1.39 -1.11; Ta -1.29 -1.82 -1.02; Sn 1.48 2.09 0.51; Ta -0.09 -0.13 -3.11; Ta -0.09 3.87 -1.14; Ta 3.69 1.20 -1.14"}, "end of the exchange": {"energy_over_the_lowest_site_eV": -1.1, "nearest_neighbours_A": "2 Ta at 2.66, 1 Ta at 2.68, 1 Ta at 2.69, 2 Ta at 2.71, 1 Sn at 2.72", "height_over_the_clean_slab's_outermost_atom_A": -0.53, "most_displaced_atom_of_the_slab": "Sn, by 2.29 Å, with its neighbours 1 Ru at 2.72, 1 Ta at 2.83, 2 Ta at 3.03 Å", "place": "in the place of the atom that it pushed out", "adatom's_Bader_charge_e": -1.43, "adatom's_Hirshfeld_moment_muB": 0.0, "change_in_the_work_function_eV": 0.16, "atoms_around_the_adatom_A": "Ru 0.00 0.00 0.00; Ta -2.66 -0.05 0.07; Ta 0.84 -2.52 0.07; Ta 0.96 1.35 -2.11; Ta -0.95 -1.34 -2.13; Ta 2.71 0.07 0.13; Ta -0.84 2.58 0.13; Sn 0.89 1.26 2.24; Ta 1.93 -1.35 -2.16; Ta -1.91 1.37 -2.16; Ta -1.95 -2.76 0.15; Ta 1.99 2.81 0.16"}, "other site 1": {"energy_over_the_lowest_site_eV": 0.262, "place": "a long bridge (the lattice's own site)", "nearest_neighbours_A": "1 Ta at 2.38, 1 Ta at 2.53, 1 Ta at 2.59", "height_over_the_clean_slab's_outermost_atom_A": 1.07, "most_displaced_atom_of_the_slab": "Sn, by 0.58 Å", "adatom's_Bader_charge_e": -0.94, "adatom's_Hirshfeld_moment_muB": 0.0, "change_in_the_work_function_eV": -0.1, "atoms_around_the_adatom_A": "Ru 0.00 0.00 0.00; Ta -1.13 -1.48 -1.49; Ta -1.49 1.46 -1.43; Ta 1.76 -1.24 -1.44; Sn 1.59 1.73 -1.13; Ta 0.14 0.10 -3.67"}}, "clean_surface": {"work_function_eV": {"r²SCAN+rVV10": 4.42, "PBEsol": 4.4, "RPBE": 4.17}, "top_layer's_d_band_centre_from_the_Fermi_level_eV": {"r²SCAN+rVV10": {"Ta": 1.08}}}, "free_atom": {"moment_muB": {"r²SCAN+rVV10": 4.0, "PBEsol": 4.0, "RPBE": 4.0}}, "notes_on_the_results": {"doubts": ["At the saddle of the hop an atom far from the adatom has moved by 0.8 Å, so its energy probably depends on the cell's size."]}, "run_times": ["r²SCAN+rVV10 relaxation of a bulk metal in the DFT code (1 atoms): 12 s on 8 vCPUs (AMD EPYC).", "r²SCAN+rVV10 relaxation of a clean slab (64 atoms): 951 s on 16 vCPUs (AMD EPYC).", "search for sites and paths on the learned potential PET-MAD-S v1.6.0 (65 atoms): 559 s on 8 vCPUs (Intel Xeon).", "r²SCAN+rVV10 single points that steer the search in the DFT code, 8 runs (65 atoms): 433 to 1,819 s each on 16 vCPUs (AMD EPYC, Intel Xeon).", "search for sites and paths on the learned potential PET-MAD-S v1.6.0, corrected to the DFT points so far, 2 runs (65 atoms): 477 to 962 s each on 8 vCPUs (AMD EPYC, Intel Xeon).", "r²SCAN+rVV10 points that settle a minimum, and its search for lower states, in the DFT code, 3 runs (65 atoms): 3,517 to 7,433 s each on 16 vCPUs (Intel Xeon).", "r²SCAN+rVV10 points that settle a saddle, and its search for lower states, in the DFT code, 3 runs (65 atoms): 5,229 to 8,001 s each on 16 vCPUs (Intel Xeon).", "r²SCAN+rVV10 single point of a clean slab, with the search for lower states, in the DFT code (64 atoms): 926 s on 16 vCPUs (AMD EPYC).", "r²SCAN+rVV10 states of a free atom in the DFT code (1 atoms): 40 s on 8 vCPUs (AMD EPYC).", "r²SCAN+rVV10 single points for the adatom's vibrations in the DFT code, 2 runs (65 atoms): 647 to 726 s each on 16 vCPUs (Intel Xeon).", "PBEsol relaxation of a bulk metal in the DFT code (1 atoms): 8 s on 8 vCPUs (AMD EPYC).", "PBEsol relaxation of a clean slab, 2 runs (64 atoms): 50 to 671 s each on 16 vCPUs (Intel Xeon).", "PBEsol single point of a clean slab, with the search for lower states, in the DFT code (64 atoms): 907 s on 16 vCPUs (Intel Xeon).", "PBEsol states of a free atom in the DFT code (1 atoms): 14 s on 8 vCPUs (AMD EPYC).", "PBEsol points that settle a minimum, and its search for lower states, in the DFT code, 2 runs (65 atoms): 752 to 1,545 s each on 16 vCPUs (AMD EPYC).", "PBEsol points that settle a saddle, and its search for lower states, in the DFT code, 2 runs (65 atoms): 986 to 1,022 s each on 16 vCPUs (AMD EPYC).", "RPBE relaxation of a bulk metal in the DFT code (1 atoms): 9 s on 8 vCPUs (AMD EPYC).", "RPBE relaxation of a clean slab, 2 runs (64 atoms): 75 to 497 s each on 16 vCPUs (AMD EPYC, Intel Xeon 6975P-C).", "RPBE single point of a clean slab, with the search for lower states, in the DFT code (64 atoms): 573 s on 16 vCPUs (AMD EPYC).", "RPBE states of a free atom in the DFT code (1 atoms): 16 s on 8 vCPUs (AMD EPYC).", "RPBE points that settle a minimum, and its search for lower states, in the DFT code, 2 runs (65 atoms): 1,004 to 1,115 s each on 16 vCPUs (AMD EPYC, AMD EPYC 9755).", "RPBE points that settle a saddle, and its search for lower states, in the DFT code, 2 runs (65 atoms): 1,619 to 1,710 s each on 16 vCPUs (Intel Xeon)."]}